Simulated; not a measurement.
{"formula": "C12H8CdCl2N2", "space_group": "C2/c", "property": "effective masses", "method": {"name": "r²SCAN+rVV10 without spin–orbit coupling or phonons, as the bare bands' conductivity masses, averaged over each edge's carriers at 300 K", "program": "The DFT code and BoltzTraP2 26.3.1", "known_error": "We have no test on bands as narrow as its holes', whose masses depend strongly on the functional, and whose real carriers often hop as small polarons, while in our tests the electrons' masses of 12 semiconductors were 8% off HSE06's."}, "notes": ["A carrier's mass is the harmonic mean over directions.", "The distance to the next band is the least at one k-point, among the states within 0.1 eV of the edge.", "A density-of-states mass gives the effective density of states at 300 K, and can lie under the conductivity mass where a band isn't parabolic.", "Coordinates of k are in the reciprocal axes of the conventional cell.", "The remaining notes are on the crystal's structure and ground state.", "The gap in r²SCAN+rVV10 is typically 20 to 30% too narrow, by our tests."], "values": {"electron_mass_mₑ": 2.3, "electron_masses_by_direction_mₑ": {"at 30° from [101]": 1.1, "along b": 2.9, "at 14° from [10−1]": 9.1}, "electron_density_of_states_mass_mₑ": 3.7, "effective_density_of_conduction_states_at_300_K_per_cm3": 1.8e+20, "conduction_bottom_at": "zone-boundary point k = (1, 0, 0)", "distance_to_the_next_conduction_band_eV": 0.0, "hole_mass_mₑ": 9.7, "hole_masses_by_direction_mₑ": {"at 10° from c": 5.3, "at 10° from the normal to the bc plane": 12, "along b": 28}, "hole_density_of_states_mass_mₑ": 8.5, "effective_density_of_valence_states_at_300_K_per_cm3": 6.2e+20, "valence_top_at": "near k = (0.52, 0, −0.11)", "distance_to_the_next_valence_band_eV": 0.04}, "structure": {"cell": {"a": 16.267, "b": 10.485, "c": 7.168, "beta": 107.71}, "sites": [["N", "8f", 0.0763, 0.2447, 0.3992], ["H", "8f", 0.0705, 0.1919, 0.8765], ["H", "8f", 0.1746, 0.339, 0.5973], ["H", "8f", 0.1955, 0.0701, 0.0929], ["H", "8f", 0.2581, 0.1393, 0.7282], ["Cd", "4e", 0, 0.4276, 0.25], ["C", "8f", 0.0391, 0.1025, 0.8197], ["C", "8f", 0.0409, 0.132, 0.326], ["C", "8f", 0.081, 0.0142, 0.3953], ["C", "8f", 0.1507, 0.2456, 0.541], ["C", "8f", 0.1619, 0.0184, 0.5399], ["C", "8f", 0.1966, 0.1341, 0.6142], ["Cl", "8f", 0.1002, 0.4242, 0.0046]], "relaxed_in": "r²SCAN+rVV10", "starting_structure": "a measured one from the Crystallography Open Database"}, "ground_state": {"method": "r²SCAN+rVV10", "program": "dft", "energy_above_hull_meV_per_atom": 185, "magnetic_order": "none"}, "run_times": {"this_property": ["r²SCAN+rVV10 single point with band energies, 6 runs (50 atoms, 24 k-points): from 7 s (bands at 2 k-points) to 61 s (bands at 238 k-points) on 16 vCPUs (AMD EPYC), summing to 3.9 min.", "BoltzTraP2, band interpolation and Boltzmann transport (50 atoms, 10 bands, 497 irreducible k-points): 3 s on 4 vCPUs (AMD EPYC).", "Together these used 62 vCPU-minutes."]}}